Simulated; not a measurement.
{"formula": "Ba(AsF6)(BF4)", "space_group": "Pnma", "property": "dielectric response", "method": {"name": "r²SCAN perturbation theory, at 0 K", "program": "dft", "known_error": "In our tests against measurements, in r²SCAN, electronic permittivities of main-group and closed-shell compounds were typically 4% too high (65 crystals)."}, "notes": ["The indices and the reflectance, at normal incidence, hold well below the gap and above the vibrations, and the polarisability is by Clausius and Mossotti's relation. A single permittivity is a mean over directions, and the single index and the reflectance follow from the mean electronic permittivity. The principal indices are listed lowest first, and the birefringence is their spread.", "Tensors have x along a and y in the plane of a and b, and a Born tensor is that of the atom at its site's listed position, with a row for each direction of the field. An element's sites are numbered in the structure's order.", "The listed frequencies are harmonic, at Γ and transverse, with each degenerate set given once, and a negative one is imaginary. Stability away from Γ wasn't calculated.", "The remaining notes are on the crystal's structure and ground state.", "The gap of a halide in r²SCAN is typically 25 to 35% too narrow, by our tests."], "values": {"static_permittivity": null, "electronic_permittivity": 1.91, "ionic_permittivity": null, "refractive_index": 1.38, "principal_refractive_indices": [1.379, 1.38, 1.383], "birefringence": 0.004, "reflectance_below_the_gap": 0.026, "electronic_polarisability_Å3_per_formula_unit": 11.0, "static_permittivity_tensor": null, "electronic_permittivity_tensor": [[1.9, 0, 0], [0, 1.91, 0], [0, 0, 1.9]], "born_charges_e": [{"site": "Ba", "mean": 2.75, "tensor": [[2.68, 0, 0.1], [0, 2.8, 0], [0.13, 0, 2.76]]}, {"site": "B", "mean": 2.51, "tensor": [[2.44, 0, 0.06], [0, 2.53, 0], [-0.11, 0, 2.56]]}, {"site": "As", "mean": 3.98, "tensor": [[4.04, 0, 0.12], [0, 4.03, 0], [0.08, 0, 3.87]]}, {"site": "F1", "mean": -0.75, "tensor": [[-0.76, 0, -0.22], [0, -0.6, 0], [-0.23, 0, -0.9]]}, {"site": "F2", "mean": -0.98, "tensor": [[-0.68, 0, -0.37], [0, -0.59, 0], [-0.33, 0, -1.66]]}, {"site": "F3", "mean": -0.94, "tensor": [[-0.94, 0, 0.5], [0, -0.59, 0], [0.48, 0, -1.29]]}, {"site": "F4", "mean": -0.95, "tensor": [[-1.69, 0, 0.03], [0, -0.57, 0], [0.06, 0, -0.59]]}, {"site": "F5", "mean": -0.92, "tensor": [[-0.98, 0.46, 0.22], [0.43, -1.09, -0.24], [0.19, -0.23, -0.7]]}, {"site": "F6", "mean": -0.91, "tensor": [[-0.89, 0.37, 0.23], [0.37, -1.07, -0.31], [0.25, -0.32, -0.78]]}, {"site": "F7", "mean": -0.97, "tensor": [[-0.68, 0.3, -0.17], [0.31, -1.34, 0.48], [-0.21, 0.48, -0.89]]}], "infrared_active_frequencies_cm-1": [28, 40, 42, 45, 51, 55, 58, 59, 64, 78, 78, 83, 92, 92, 113, 122, 128, 136, 148, 156, 226, 226, 228, 238, 335, 341, 342, 347, 349, 353, 353, 354, 376, 380, 381, 381, 393, 525, 529, 529, 533, 533, 543, 565, 580, 658, 660, 670, 673, 683, 717, 730, 800, 801, 1049, 1049, 1054, 1099, 1112], "permittivity_that_each_adds": null, "other_optical_frequencies_cm-1": [-35, -30, -22, 20, 24, 32, 38, 39, 41, 44, 48, 51, 54, 56, 56, 60, 61, 62, 65, 65, 65, 74, 74, 76, 78, 78, 84, 85, 95, 119, 127, 128, 136, 140, 140, 142, 151, 227, 227, 227, 227, 228, 237, 238, 238, 335, 341, 342, 342, 344, 348, 349, 354, 354, 354, 354, 355, 374, 378, 381, 383, 388, 389, 396, 525, 526, 526, 528, 529, 530, 532, 544, 546, 547, 558, 561, 656, 658, 659, 662, 674, 674, 683, 720, 736, 802, 803, 1049, 1053, 1054, 1055, 1065, 1066, 1090], "highest_polar_longitudinal_frequency_cm-1": 1137}, "structure": {"cell": {"a": 10.519, "b": 6.346, "c": 11.949}, "sites": [["Ba", "4c", 0.2372, 0.25, 0.1105], ["B", "4c", 0.3602, 0.25, 0.4281], ["As", "4c", 0.4818, 0.25, 0.8009], ["F", "4c", 0.0773, 0.25, 0.815], ["F", "4c", 0.3245, 0.25, 0.3153], ["F", "4c", 0.3864, 0.25, 0.9202], ["F", "4c", 0.4927, 0.25, 0.4353], ["F", "8d", 0.0757, 0.0552, 0.6368], ["F", "8d", 0.115, 0.5555, 0.2427], ["F", "8d", 0.1888, 0.571, 0.9807]], "relaxed_in": "r²SCAN", "starting_structure": "a calculated one from the Materials Project"}, "ground_state": {"method": "r²SCAN", "program": "dft", "energy_above_hull_meV_per_atom": 0, "magnetic_order": "none"}, "notes_on_the_results": {"notes": ["The static permittivity is too unsure to count as a result. A vibration at Γ is imaginary, at 35i cm⁻¹, so in r²SCAN the crystal would distort, unless zero-point motion or heat holds it. The ions' response holds only at a minimum. Moving the atoms along the vibration at 35i cm⁻¹ would lower the space group to P2_1/c. As calculated, the static permittivity would be 4.64 along a, 4.77 along b and 4.45 along c, with a mean of 4.62.", "The lowest optical vibration's kinetic energy is 99% F, and the highest one's 79% B and 21% F.", "By site, the lowest vibration's kinetic energy is 32% F7, 27% F4, 16% F6 and 16% F5.", "The structure's symmetry forbids piezoelectricity."]}, "run_times": {"this_property": ["r²SCAN DFPT Γ-point phonons, permittivity and Born charges with their ground state (52 atoms, 12 k-points, further k-points of its own for the field's response): 3.9 min on 16 vCPUs (Intel Xeon)."]}}